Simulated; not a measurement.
{"formula": "MnPt9Ga2", "space_group": "P4/mmm", "property": "plasma frequency and Fermi velocity", "method": {"name": "r²SCAN", "program": "The DFT code and BoltzTraP2 26.3.1", "known_error": "In our tests on 28 metals, its plasma frequencies missed the measured ones by 13% in the median and were mostly too high, most of all in the magnets Fe and FeSn, at 1.7 and 2.6 times the measured."}, "notes": ["BoltzTraP2 interpolated the bands from 1836 irreducible k-points. The sums over the Fermi surface are at 300 K, without spin–orbit coupling. The plasma frequency is Drude's, unscreened. All electrons are taken to have one mean free path λ, which isn't calculated. Correlations that make electrons heavier are left out.", "These are the figures of the magnetic order that is given, and can change much with that order.", "The remaining notes are on the crystal's structure and ground state.", "r²SCAN can give a metal moments that are too large, or that the real one lacks, and can choose the wrong order."], "structure": {"cell": {"a": 3.911, "c": 11.728}, "sites": [["Mn", "1a", 0, 0, 0], ["Pt", "1c", 0.5, 0.5, 0], ["Pt", "2e", 0, 0.5, 0.5], ["Pt", "2h", 0.5, 0.5, 0.3341], ["Pt", "4i", 0, 0.5, 0.1672], ["Ga", "2g", 0, 0, 0.3331]], "relaxed_in": "r²SCAN", "starting_structure": "a calculated one from the Alexandria database"}, "values": {"plasma_frequency_eV": 4.47, "rms_fermi_velocity_1e5_m_per_s": 3.78, "resistivity_times_mean_free_path_1e-16_ohm_m2": 10.3, "lowest_plasma_frequency_eV": 3.9, "highest_plasma_frequency_eV": 4.73, "resistivity_times_mean_free_path_along_best_axis_1e-16_ohm_m2": 9.32, "resistivity_times_mean_free_path_along_worst_axis_1e-16_ohm_m2": 13.1, "spin_polarisation_of_current_percent": 9}, "ground_state": {"method": "r²SCAN", "program": "dft", "energy_above_hull_meV_per_atom": 23, "magnetic_order": "ferromagnetic"}, "notes_on_the_results": {"notes": ["The plasma frequency is 4.73 eV in the ab plane and 3.90 along c, with a root mean square of 4.47.", "The resistivity times λ is 9.32 × 10⁻¹⁶ Ω m² in the ab plane and 13.1 along c, with a harmonic mean of 10.3.", "The mean plasma frequency is 3.31 eV for the majority spin and 3.01 eV for the minority spin, which add in squares. In these sums the two spins have 0.48 and 0.32 states per eV and atom, with root-mean-square velocities of 3.61 and 4.00 × 10⁵ m/s. With one relaxation time, the current's spin polarisation is 9%, in favour of the majority spin."]}, "run_times": {"this_property": ["r²SCAN single point with band energies, 14 runs (12 atoms, 648 k-points, spin-polarised): from 20 s (bands at 56 k-points) to 54 s (bands at 320 k-points) on 16 vCPUs (AMD EPYC), summing to 8.7 min.", "BoltzTraP2, band interpolation and Boltzmann transport, 5 runs (12 atoms): from 8 s (18 bands, 56 irreducible k-points) to 29 s (19 bands, 1,836 irreducible k-points) on 4 vCPUs (Intel Xeon), summing to 69 s.", "Together these used 2.4 vCPU-hours."]}}